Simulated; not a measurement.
{"material": "amorphous B₂O₃ on monolayer MoS₂", "family": "amorphous insulators on monolayer channels", "design": {"channel": "MoS2", "host": "B", "guest": null, "share": 0.4, "nitrogen": 0}, "what": "one periodic stack of amorphous B₂O₃ and monolayer MoS₂, with two interfaces", "formula": "Mo12B58H8O91S24", "method": "A stack is periodic, with one perfect trigonal prismatic sheet of 12 formula units between the two faces of a film of the insulator. The film was melted and quenched alone by the learned potential PET-MAD, with every mass set to 25 u, and four hydrogens on each face, which extra anions balance (two H₂O in an oxide). Restraints kept it within 21 Å, the anions apart, and each hydrogen on an anion near its face. That potential, with D3's dispersion, laid the sheet on the film and set the stack's height. Then r²SCAN+rVV10 relaxed its atoms for up to about eight steps at Γ, and r²SCAN at one other k-point lined up the sheet and the film's middle by the potentials at their atoms. The insulator's edges are medians over 6 cells of the glass alone, which PET-MAD quenched and r²SCAN relaxed. They are from PBE0 with 1/ε∞ of exact exchange, in one snapshot of PET-MAD's zero-point and 300 K vibrations. The sheet is cut from the 2H crystal, as r²SCAN+rVV10 relaxes that. Its edges are the free sheet's in HSE06, each moved as spin–orbit coupling moves r²SCAN's. The code is our DFT code, but for the crystal, the spin–orbit shifts and the glass's ε∞, which are VASP's. VASP is version 6.6.1, in our patched build r9 for the channel, and its unpatched build for the permittivity. Stacks and cells of the glass are tested by their structures, with limits of our own, and those that fail are left out of the means. A stack fails if its film flew apart in the melt, if its film is polarised, if it holds a molecule of N₂, or if it partly crystallised. A cell of the glass fails for either of the last two reasons, and also counts as partly crystallised if neighbouring cations' bond-order vectors q₆ overlap by over 0.5 on average. One with a bond between two anions is also run in r²SCAN on 2×2×2 k-points, and fails unless it has a gap of at least 0.5 eV there. Any that fail several tests are counted under only one. The method's own check against measurements was made without these tests. A film counts as polarised if its ions' formal charges, such as −2 for O, add up to a dipole of over 15 e Å, or if its potential varies by over 1 eV with depth. That potential is r²SCAN's at the atoms, less the bulk glass's, averaged over each of six layers 3 Å deep, and without the part that the two surfaces share in the median of this design's films. In 2 of the 6 cells of the glass that count, the relaxation stopped with a force of over 0.1 eV/Å left. The largest is 0.24 eV/Å. In 1 of the 6 cells of the glass that count, the conduction edge passes over a different number of empty levels in the snapshot than at rest, so its shift with the vibrations is partly a change of level.", "check_against_measurements": {"summary": "This method failed its check, against 20 barriers for holes by photoemission on MoS₂ and WS₂ of one or more layers. A change of insulator was 1.31 eV off (root mean square), where 0.5 was allowed and predicting no change gives 1.28. The values were 1.0 eV off, and the worst, one each of TiO₂ and ZnO, 2.5 eV. Three changes of channel on silica were 0.95 eV off, against 0.57. Six conduction edges by internal photoemission were from 0.4 eV too low to 1.4 eV too high. These figures are from before hydrogen was tethered to the anions in the melt. The channel's gap, which the barrier for electrons subtracts, is unchecked, as are the density, the permittivity and the bonds.", "properties": {}}, "caveats": ["A stack has a gap if r²SCAN gives it over 0.3 eV at its one k-point. The others are averaged in, and the mean is unsound if they are the majority.", "By our own rule, a cell is partly crystallised if its cations' strongest Bragg peak is over half a perfect crystal's. Glassy ones have 0.15 to 0.4 of it, and some lie between.", "The hybrid's gaps of these glasses can miss those of real films by about 2 eV either way. Silica's is 9.9 eV against a measured 8.9 (Afanas'ev and Stesmans, 2000).", "The quick quench leaves defects in some films, such as molecules of water, or silicon with under four anions."], "caution": "Some of these results are doubtful; see the notes after them.", "this_stack": {"electron_barrier_ev": 3.664, "hole_barrier_ev": 4.632, "r2scan_gap_at_one_k_point_ev": 2.128}, "mean_of_all_stacks": {"electron_barrier_ev": 3.7, "hole_barrier_ev": 4.595, "percent_with_a_gap": 100.0}, "stacks_in_the_mean": "9 of 16", "partly_crystallised": false, "strongest_bragg_peak_of_the_cations": 0.146, "closest_pair_across_without_hydrogen": {"atoms": "S–O", "angstrom": 2.98}, "hydrogens_on_no_anion": 0, "oxygens_with_two_or_more_hydrogens": 1, "quench_ps": 14.1, "structure_from_learned_potential": {"lattice_angstrom": [[11.0, 0.0, 0.0], [-5.5, 9.526, 0.0], [0.0, 0.0, 28.086]], "sites_fractional": [["Mo", 0.1611, 0.665, 0.0591], ["S", 0.8288, 0.3313, 0.0042], ["S", 0.8293, 0.3337, 0.115], ["Mo", 0.3284, 0.9986, 0.0595], ["S", 0.9954, 0.6643, 0.0033], ["S", 0.9949, 0.6663, 0.1141], ["Mo", 0.1623, 0.1663, 0.0595], ["S", 0.8291, 0.8332, 0.0028], ["S", 0.8302, 0.8321, 0.1124], ["Mo", 0.3278, 0.4986, 0.0589], ["S", 0.9965, 0.1683, 0.0044], ["S", 0.9953, 0.1657, 0.115], ["Mo", 0.494, 0.8309, 0.0593], ["S", 0.161, 0.4983, 0.0038], ["S", 0.1627, 0.5, 0.1147], ["Mo", 0.4955, 0.3329, 0.0595], ["S", 0.1638, 0.0007, 0.0036], ["S", 0.1609, 0.9981, 0.1144], ["Mo", 0.6613, 0.6649, 0.0582], ["S", 0.3289, 0.332, 0.0041], ["S", 0.3292, 0.3338, 0.1148], ["Mo", 0.8298, 0.9998, 0.0588], ["S", 0.4938, 0.6652, 0.0033], ["S", 0.4944, 0.6643, 0.1139], ["Mo", 0.6623, 0.1657, 0.06], ["S", 0.3279, 0.8322, 0.0039], ["S", 0.3276, 0.8314, 0.1147], ["Mo", 0.8287, 0.4989, 0.0591], ["S", 0.4962, 0.1659, 0.0049], ["S", 0.495, 0.1662, 0.115], ["Mo", 0.9964, 0.8321, 0.0579], ["S", 0.6616, 0.4974, 0.0034], ["S", 0.6624, 0.5006, 0.1145], ["Mo", 0.9958, 0.333, 0.0598], ["S", 0.661, 0.9991, 0.0046], ["S", 0.6624, 0.9973, 0.1147], ["O", 0.857, 0.04, 0.3361], ["B", 0.9907, 0.2267, 0.6181], ["O", 0.7103, 0.6396, 0.5593], ["B", 0.4396, 0.4279, 0.2648], ["O", 0.2868, 0.8183, 0.2627], ["O", 0.8581, 0.9534, 0.669], ["O", 0.2174, 0.5479, 0.571], ["O", 0.3645, 0.9306, 0.5677], ["O", 0.1341, 0.8957, 0.4451], ["O", 0.0697, 0.1407, 0.8044], ["B", 0.8728, 0.211, 0.7544], ["B", 0.1584, 0.6681, 0.4014], ["O", 0.7249, 0.725, 0.6367], ["B", 0.75, 0.8187, 0.6725], ["B", 0.756, 0.3578, 0.7482], ["O", 0.8208, 0.6146, 0.2617], ["B", 0.3207, 0.0011, 0.7642], ["B", 0.3633, 0.4388, 0.3911], ["B", 0.5236, 0.1466, 0.8929], ["O", 0.6799, 0.0837, 0.3064], ["O", 0.4043, 0.2748, 0.48], ["B", 0.8882, 0.0774, 0.6898], ["O", 0.4167, 0.3928, 0.8891], ["O", 0.2167, 0.5812, 0.2462], ["B", 0.6015, 0.7452, 0.2382], ["O", 0.0173, 0.3495, 0.5985], ["B", 0.6922, 0.6941, 0.4536], ["O", 0.6562, 0.7728, 0.7097], ["B", 0.3404, 0.5807, 0.2479], ["O", 0.4408, 0.6967, 0.5369], ["B", 0.9519, 0.0084, 0.8048], ["O", 0.8647, 0.4861, 0.7613], ["O", 0.5302, 0.8162, 0.8786], ["B", 0.0788, 0.2689, 0.8045], ["O", 0.5705, 0.0434, 0.5193], ["O", 0.0691, 0.574, 0.6267], ["B", 0.4139, 0.7435, 0.8511], ["B", 0.2767, 0.5388, 0.3791], ["O", 0.5853, 0.1559, 0.446], ["O", 0.6275, 0.3412, 0.7376], ["B", 0.5576, 0.8126, 0.7126], ["O", 0.9975, 0.1262, 0.5922], ["B", 0.185, 0.6864, 0.2513], ["O", 0.5765, 0.9507, 0.5946], ["O", 0.9675, 0.0777, 0.9043], ["O", 0.8739, 0.4923, 0.8839], ["O", 0.9503, 0.8944, 0.7856], ["B", 0.9681, 0.4521, 0.867], ["B", 0.3993, 0.8312, 0.7724], ["B", 0.7379, 0.5041, 0.423], ["O", 0.1049, 0.5329, 0.8567], ["O", 0.8803, 0.3051, 0.8667], ["O", 0.2564, 0.1305, 0.4179], ["B", 0.1013, 0.4908, 0.5995], ["B", 0.4765, 0.3931, 0.5072], ["O", 0.499, 0.1339, 0.2828], ["O", 0.715, 0.8413, 0.2665], ["O", 0.0176, 0.0286, 0.4323], ["O", 0.4651, 0.7032, 0.2425], ["O", 0.4324, 0.1361, 0.7702], ["O", 0.021, 0.6303, 0.4026], ["B", 0.3517, 0.6543, 0.5752], ["O", 0.3491, 0.901, 0.7469], ["B", 0.7916, 0.8352, 0.2274], ["O", 0.7358, 0.0261, 0.9001], ["B", 0.4897, 0.6314, 0.5076], ["B", 0.8482, 0.0307, 0.8778], ["O", 0.6475, 0.2753, 0.8923], ["O", 0.4339, 0.4895, 0.5102], ["O", 0.6583, 0.3754, 0.2778], ["O", 0.9893, 0.9842, 0.5304], ["B", 0.8058, 0.0876, 0.2993], ["O", 0.8378, 0.9873, 0.8315], ["O", 0.0481, 0.6564, 0.2425], ["O", 0.4122, 0.293, 0.2731], ["O", 0.7491, 0.3965, 0.4413], ["O", 0.8542, 0.0855, 0.7361], ["O", 0.6735, 0.5608, 0.4495], ["O", 0.3652, 0.1173, 0.611], ["B", 0.9736, 0.0944, 0.5448], ["O", 0.0194, 0.7284, 0.7711], ["B", 0.7221, 0.2634, 0.4495], ["O", 0.1849, 0.3738, 0.8308], ["O", 0.4002, 0.7181, 0.6187], ["B", 0.4729, 0.1837, 0.6427], ["B", 0.5042, 0.9749, 0.5599], ["O", 0.3443, 0.6002, 0.8546], ["B", 0.5208, 0.2662, 0.2789], ["O", 0.5754, 0.3949, 0.5377], ["B", 0.7837, 0.3452, 0.8828], ["O", 0.1665, 0.955, 0.5672], ["B", 0.7928, 0.7303, 0.5954], ["B", 0.5068, 0.0566, 0.4788], ["B", 0.5022, 0.2185, 0.7322], ["O", 0.9564, 0.2021, 0.6655], ["O", 0.3694, 0.8091, 0.8199], ["O", 0.5779, 0.5365, 0.2654], ["O", 0.8397, 0.4102, 0.6596], ["O", 0.7666, 0.2383, 0.749], ["B", 0.6767, 0.502, 0.5632], ["O", 0.7572, 0.4788, 0.5953], ["B", 0.2081, 0.502, 0.8463], ["O", 0.9734, 0.6063, 0.3212], ["O", 0.2105, 0.6094, 0.3697], ["B", 0.9275, 0.9735, 0.3323], ["O", 0.6359, 0.0961, 0.2253], ["O", 0.8298, 0.2434, 0.4616], ["B", 0.9463, 0.6252, 0.2755], ["O", 0.1902, 0.9751, 0.775], ["O", 0.4012, 0.1458, 0.8946], ["B", 0.2993, 0.0018, 0.5824], ["O", 0.5448, 0.8869, 0.6753], ["O", 0.7903, 0.5543, 0.3782], ["O", 0.5925, 0.7137, 0.4757], ["B", 0.688, 0.5105, 0.2696], ["B", 0.5966, 0.957, 0.8894], ["O", 0.3664, 0.9798, 0.4726], ["B", 0.954, 0.6145, 0.7421], ["O", 0.6785, 0.7414, 0.1984], ["O", 0.9336, 0.8129, 0.5911], ["O", 0.4345, 0.1778, 0.6892], ["B", 0.8547, 0.139, 0.4758], ["B", 0.8775, 0.9468, 0.4419], ["B", 0.6043, 0.1035, 0.2722], ["B", 0.9264, 0.5972, 0.3665], ["O", 0.8905, 0.1478, 0.2614], ["B", 0.5065, 0.8505, 0.6291], ["O", 0.2555, 0.4447, 0.4161], ["B", 0.1339, 0.0155, 0.4328], ["B", 0.251, 0.882, 0.4498], ["O", 0.4803, 0.7816, 0.7532], ["O", 0.5172, 0.0194, 0.8927], ["O", 0.3347, 0.4535, 0.2532], ["O", 0.9345, 0.1673, 0.516], ["B", 0.9654, 0.5372, 0.6597], ["O", 0.8132, 0.8043, 0.4369], ["B", 0.0555, 0.8653, 0.776], ["O", 0.4234, 0.3622, 0.4005], ["O", 0.3857, 0.5339, 0.3541], ["O", 0.8043, 0.0142, 0.4522], ["O", 0.6104, 0.2527, 0.629], ["O", 0.2524, 0.7671, 0.4317], ["O", 0.993, 0.9101, 0.3319], ["B", 0.3591, 0.2538, 0.4341], ["O", 0.9302, 0.9052, 0.2207], ["B", 0.0308, 0.9183, 0.5635], ["B", 0.7328, 0.3772, 0.628], ["O", 0.9926, 0.632, 0.6951], ["O", 0.9933, 0.3006, 0.7784], ["H", 0.9602, 0.8729, 0.1938], ["H", 0.8439, 0.167, 0.2359], ["H", 0.5772, 0.109, 0.2029], ["H", 0.2529, 0.8827, 0.2681], ["H", 0.3518, 0.3885, 0.865], ["H", 0.4967, 0.4856, 0.8867], ["H", 0.048, 0.0882, 0.8872], ["H", 0.4142, 0.2411, 0.8932]]}, "structure_after_r2scan": {"lattice_angstrom": [[11.0, 0.0, 0.0], [-5.5, 9.526, 0.0], [0.0, 0.0, 28.086]], "sites_fractional": [["Mo", 0.1939, 0.6091, 0.06], ["S", 0.861, 0.2761, 0.0044], ["S", 0.8605, 0.2763, 0.1157], ["Mo", 0.3602, 0.9419, 0.0604], ["S", 0.0274, 0.6091, 0.0042], ["S", 0.0272, 0.6089, 0.1155], ["Mo", 0.1947, 0.1092, 0.0611], ["S", 0.8604, 0.7762, 0.0046], ["S", 0.8621, 0.7758, 0.1154], ["Mo", 0.3602, 0.4423, 0.0601], ["S", 0.0295, 0.1094, 0.0056], ["S", 0.0274, 0.1099, 0.1164], ["Mo", 0.5275, 0.7761, 0.0605], ["S", 0.1938, 0.4421, 0.0043], ["S", 0.194, 0.443, 0.1158], ["Mo", 0.5271, 0.2765, 0.0605], ["S", 0.1946, 0.9434, 0.0048], ["S", 0.1935, 0.9412, 0.1162], ["Mo", 0.6936, 0.6093, 0.0605], ["S", 0.36, 0.2748, 0.005], ["S", 0.3613, 0.2771, 0.1164], ["Mo", 0.8611, 0.943, 0.0605], ["S", 0.5273, 0.6097, 0.0047], ["S", 0.5258, 0.6082, 0.1158], ["Mo", 0.6943, 0.1095, 0.0599], ["S", 0.3612, 0.7763, 0.0046], ["S", 0.3602, 0.7752, 0.116], ["Mo", 0.8604, 0.4428, 0.06], ["S", 0.5265, 0.1091, 0.0048], ["S", 0.5272, 0.1091, 0.1156], ["Mo", 0.0278, 0.7757, 0.0599], ["S", 0.6929, 0.4429, 0.0047], ["S", 0.6943, 0.4431, 0.1161], ["Mo", 0.0275, 0.2762, 0.0603], ["S", 0.6945, 0.9422, 0.0048], ["S", 0.6942, 0.944, 0.1156], ["O", 0.8593, 0.0596, 0.3369], ["B", 0.0079, 0.2256, 0.631], ["O", 0.7308, 0.66, 0.5575], ["B", 0.4442, 0.4253, 0.2565], ["O", 0.2932, 0.8244, 0.2579], ["O", 0.8734, 0.9479, 0.6775], ["O", 0.2305, 0.5606, 0.5713], ["O", 0.3571, 0.9772, 0.569], ["O", 0.1397, 0.9635, 0.4443], ["O", 0.0322, 0.1107, 0.8103], ["B", 0.8514, 0.197, 0.7569], ["B", 0.1748, 0.7432, 0.3973], ["O", 0.7383, 0.7326, 0.6363], ["B", 0.7543, 0.8201, 0.6734], ["B", 0.742, 0.3517, 0.7501], ["O", 0.824, 0.6066, 0.2533], ["B", 0.3056, 0.9977, 0.7673], ["B", 0.3807, 0.5109, 0.3866], ["B", 0.4684, 0.1248, 0.8843], ["O", 0.6753, 0.0861, 0.3043], ["O", 0.4123, 0.3299, 0.4724], ["B", 0.8926, 0.0685, 0.6982], ["O", 0.4255, 0.4062, 0.8965], ["O", 0.2267, 0.586, 0.2448], ["B", 0.6136, 0.7575, 0.2401], ["O", 0.1058, 0.3549, 0.6154], ["B", 0.7037, 0.7437, 0.4528], ["O", 0.6453, 0.7748, 0.7049], ["B", 0.3506, 0.5855, 0.2468], ["O", 0.4423, 0.7351, 0.5352], ["B", 0.924, 0.9753, 0.8143], ["O", 0.8524, 0.4819, 0.7607], ["O", 0.4869, 0.7995, 0.8689], ["B", 0.0464, 0.2408, 0.8106], ["O", 0.5665, 0.0976, 0.5223], ["O", 0.0448, 0.5339, 0.6207], ["B", 0.366, 0.7092, 0.8461], ["B", 0.3005, 0.6176, 0.3767], ["O", 0.5892, 0.2146, 0.4488], ["O", 0.6139, 0.338, 0.7411], ["B", 0.5533, 0.823, 0.7084], ["O", 0.9377, 0.119, 0.5998], ["B", 0.193, 0.6898, 0.2482], ["O", 0.5655, 0.9854, 0.5941], ["O", 0.9141, 0.1017, 0.9075], ["O", 0.8336, 0.4478, 0.901], ["O", 0.9309, 0.8656, 0.7943], ["B", 0.9189, 0.4162, 0.8728], ["B", 0.3734, 0.8137, 0.7671], ["B", 0.7522, 0.5571, 0.4192], ["O", 0.0587, 0.4923, 0.8675], ["O", 0.8172, 0.2855, 0.8543], ["O", 0.2513, 0.1944, 0.4122], ["B", 0.1255, 0.4828, 0.603], ["B", 0.4879, 0.4359, 0.5036], ["O", 0.4931, 0.1261, 0.2748], ["O", 0.7228, 0.83, 0.2735], ["O", 0.0167, 0.0901, 0.4337], ["O", 0.4756, 0.7079, 0.2438], ["O", 0.4143, 0.1346, 0.7726], ["O", 0.0366, 0.7031, 0.3981], ["B", 0.3557, 0.6805, 0.574], ["O", 0.3405, 0.9055, 0.747], ["B", 0.804, 0.8454, 0.2326], ["O", 0.6795, 0.0165, 0.8921], ["B", 0.4984, 0.674, 0.507], ["B", 0.8009, 0.0197, 0.8795], ["O", 0.5945, 0.2488, 0.8921], ["O", 0.4524, 0.5352, 0.5125], ["O", 0.6596, 0.3666, 0.2682], ["O", 0.9616, 0.0144, 0.5314], ["B", 0.8022, 0.0928, 0.298], ["O", 0.8075, 0.9467, 0.8407], ["O", 0.0545, 0.6526, 0.2394], ["O", 0.414, 0.2898, 0.2651], ["O", 0.7655, 0.4489, 0.4361], ["O", 0.8258, 0.0683, 0.7391], ["O", 0.6874, 0.6118, 0.4468], ["O", 0.3302, 0.1422, 0.6158], ["B", 0.9333, 0.1113, 0.5511], ["O", 0.0146, 0.7265, 0.76], ["B", 0.7281, 0.317, 0.4505], ["O", 0.1443, 0.3397, 0.8401], ["O", 0.3994, 0.748, 0.6173], ["B", 0.4437, 0.1997, 0.6458], ["B", 0.4961, 0.0197, 0.5614], ["O", 0.2994, 0.5717, 0.8603], ["B", 0.5207, 0.2601, 0.27], ["O", 0.5816, 0.4214, 0.5324], ["B", 0.7311, 0.3152, 0.8836], ["O", 0.1643, 0.0118, 0.5571], ["B", 0.8077, 0.7494, 0.5942], ["B", 0.5075, 0.1168, 0.4816], ["B", 0.4841, 0.2212, 0.7355], ["O", 0.9829, 0.1979, 0.6786], ["O", 0.3126, 0.7492, 0.8092], ["O", 0.5833, 0.5306, 0.2541], ["O", 0.8157, 0.3824, 0.6544], ["O", 0.7516, 0.2323, 0.749], ["B", 0.6802, 0.5188, 0.5618], ["O", 0.742, 0.4814, 0.5969], ["B", 0.1637, 0.4664, 0.8546], ["O", 0.9861, 0.6569, 0.3174], ["O", 0.2269, 0.6805, 0.3675], ["B", 0.9368, 0.9998, 0.3366], ["O", 0.6146, 0.0491, 0.2236], ["O", 0.8295, 0.2906, 0.4658], ["B", 0.9533, 0.6371, 0.2703], ["O", 0.1746, 0.9641, 0.7814], ["O", 0.3489, 0.1294, 0.886], ["B", 0.2847, 0.0435, 0.5806], ["O", 0.5539, 0.9108, 0.6732], ["O", 0.8025, 0.608, 0.3743], ["O", 0.6031, 0.759, 0.4762], ["B", 0.6912, 0.5022, 0.2593], ["B", 0.5434, 0.9399, 0.8783], ["O", 0.367, 0.0449, 0.4749], ["B", 0.9451, 0.6012, 0.7373], ["O", 0.6957, 0.7776, 0.1991], ["O", 0.9452, 0.8453, 0.5883], ["O", 0.4134, 0.1928, 0.693], ["B", 0.8415, 0.18, 0.4817], ["B", 0.8781, 0.9999, 0.4437], ["B", 0.5929, 0.0863, 0.2679], ["B", 0.9396, 0.6571, 0.3621], ["O", 0.8832, 0.1416, 0.2585], ["B", 0.5054, 0.8812, 0.6276], ["O", 0.3035, 0.5466, 0.418], ["B", 0.1344, 0.0792, 0.4304], ["B", 0.258, 0.9524, 0.4482], ["O", 0.4669, 0.7813, 0.747], ["O", 0.4585, 0.9971, 0.8758], ["O", 0.3405, 0.4556, 0.2496], ["O", 0.9006, 0.196, 0.526], ["B", 0.9468, 0.5038, 0.6552], ["O", 0.822, 0.8586, 0.4366], ["B", 0.0409, 0.8513, 0.7782], ["O", 0.4277, 0.4218, 0.3937], ["O", 0.3853, 0.589, 0.3464], ["O", 0.7993, 0.0597, 0.4561], ["O", 0.5768, 0.2574, 0.6284], ["O", 0.2685, 0.8465, 0.4266], ["O", 0.0086, 0.9443, 0.3409], ["B", 0.3623, 0.3142, 0.4274], ["O", 0.9435, 0.9085, 0.2286], ["B", 0.0241, 0.9561, 0.5593], ["B", 0.7083, 0.3703, 0.6264], ["O", 0.9823, 0.5997, 0.6907], ["O", 0.9717, 0.2804, 0.7817], ["H", 0.9733, 0.9045, 0.1966], ["H", 0.835, 0.1546, 0.232], ["H", 0.5518, 0.0488, 0.1995], ["H", 0.2575, 0.8877, 0.2624], ["H", 0.3981, 0.4651, 0.8794], ["H", 0.5259, 0.4607, 0.9], ["H", 0.9994, 0.1024, 0.8994], ["H", 0.367, 0.2258, 0.8897]]}, "definitions": "The barrier for holes is the channel's valence edge less the insulator's, and that for electrons is the insulator's conduction edge less the channel's. By our own rule, the glass's valence edge passes over one filled level for every 20 anions, which in oxides usually puts it 0.2 to 0.7 eV under the highest, and with nitrogen can put it further. Its conduction edge passes over up to as many empty levels that are spread over fewer than ten atoms.", "notes_on_the_results": {"caveats": ["The barriers rest on the dipoles of the film's faces, which the potential and the assumed amount of hydrogen set, and the standard errors leave that out. The potential feels no long-range field, and nothing keeps a film unpolarised. So a stack's barriers are for the film's middle, between faces whose own can differ by up to 1 eV in the stacks that count. An insulator that is grown on a sheet may meet it quite differently, and its screening of the sheet's gap isn't included."]}, "run_times": ["r²SCAN and HSE06 on the channel in our DFT code, 2 runs (3 to 12 atoms): 8 to 30 s each on 16 vCPUs (AMD EPYC, Intel Xeon).", "melt, quench and vibrations of the glass with PET-MAD, 6 runs (130 atoms): 1,594 to 1,760 s each on 4 vCPUs (Intel Xeon).", "r²SCAN relaxation of the glass in our DFT code, 6 runs (130 atoms): 505 to 1,236 s each on 16 vCPUs (AMD EPYC, Intel Xeon).", "levels of the glass in our DFT code, once with HSE06 and twice with dielectric-dependent PBE0, 6 runs (130 atoms): 222 to 370 s each on 16 vCPUs (AMD EPYC, Intel Xeon).", "melt and quench of the film with PET-MAD, 16 runs (157 atoms): 2,784 to 7,481 s each on 4 vCPUs (AMD EPYC).", "relaxation of the sheet on the film with PET-MAD and D3, 16 runs (193 atoms): 458 to 1,107 s each on 4 vCPUs (AMD EPYC, Intel Xeon).", "r²SCAN+rVV10 relaxation of the stack in our DFT code, 16 runs (193 atoms): 52 to 157 s each on 16 vCPUs (AMD EPYC, Intel Xeon)."]}